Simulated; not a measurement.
{"material": "amorphous Fe₇₇B₁₆Si₇", "nominal_atomic_percent": {"B": 16.0, "Fe": 77.0, "Si": 7.0}, "how_its_cells_were_made": "The learned potential PET-OMat-S 1.0 cooled 4 melts of about 100 atoms (starting temperature 2400 to 2600 K) at 66 to 71 K/ps, with its pressure corrected to DFT's, to 45% of their starting temperature, and then to 300 K in a few ps. VASP, in r²SCAN at one k-point, with collinear spin from a ferromagnetic start, then relaxed each glass's atoms and volume at 0 K. So fast a quench leaves more disorder than a real glass has, and the composition may really crystallise or unmix.", "cell": "Number 4 of 4. One cell's values scatter about the glass's.", "atoms_in_the_cell": {"B": 16, "Fe": 77, "Si": 7}, "structure": {"method": "A learned potential's quench, relaxed in r²SCAN by VASP.", "cubic_cell_side_angstrom": 10.272, "positions_angstrom": {"B": [[1.86, 8.39, 0.77], [1.98, 10.1, 10.22], [4.24, 9.42, 5.27], [7.03, 9.0, 2.1], [2.52, 6.87, 4.24], [0.83, 9.6, 3.19], [7.95, 1.96, 2.75], [5.74, 10.19, 5.1], [9.89, 7.4, 8.46], [2.98, 8.58, 7.77], [4.6, 3.2, 0.64], [8.87, 0.32, 7.88], [4.5, 6.8, 0.11], [7.53, 5.5, 7.47], [4.98, 0.2, 9.35], [5.54, 7.54, 7.49]], "Fe": [[3.68, 1.24, 0.51], [2.64, 10.0, 2.0], [0.67, 0.44, 8.61], [4.33, 3.39, 6.59], [8.36, 2.16, 4.77], [6.16, 2.03, 9.98], [4.5, 4.82, 9.56], [4.6, 5.01, 1.77], [4.88, 9.46, 7.31], [7.57, 10.24, 6.21], [1.21, 7.54, 2.58], [5.76, 8.43, 9.41], [8.56, 5.9, 9.36], [3.9, 1.14, 5.68], [2.64, 5.22, 2.89], [0.35, 2.68, 4.75], [6.1, 8.18, 5.57], [1.21, 1.69, 0.57], [9.14, 3.97, 8.0], [9.81, 1.83, 6.84], [7.05, 0.01, 8.91], [7.33, 0.1, 3.64], [3.6, 7.55, 2.02], [1.13, 3.22, 2.55], [9.26, 6.35, 3.75], [0.61, 7.96, 4.89], [7.6, 2.0, 7.44], [6.91, 3.88, 6.09], [9.48, 6.27, 6.71], [9.95, 8.96, 6.98], [5.93, 7.08, 1.5], [7.21, 7.44, 3.38], [9.19, 9.22, 9.34], [5.23, 8.83, 3.35], [0.38, 5.32, 1.64], [6.25, 6.26, 9.04], [6.67, 3.92, 8.52], [0.21, 9.72, 0.99], [5.96, 2.46, 2.21], [3.7, 7.6, 5.98], [7.69, 7.88, 7.66], [1.39, 8.4, 9.0], [10.19, 7.32, 0.45], [6.08, 1.93, 5.1], [1.9, 1.07, 3.93], [9.16, 8.82, 2.86], [4.88, 3.9, 4.22], [3.8, 2.66, 8.87], [0.74, 5.6, 8.94], [7.78, 8.1, 0.42], [1.85, 1.79, 6.51], [7.34, 6.07, 5.37], [6.54, 4.48, 0.64], [5.55, 10.05, 1.15], [2.02, 9.66, 6.36], [9.12, 3.87, 3.06], [9.92, 0.06, 4.91], [8.28, 3.06, 1.04], [3.13, 5.38, 5.61], [4.5, 0.78, 3.33], [3.76, 6.91, 8.45], [2.4, 3.92, 0.4], [3.45, 2.75, 2.41], [3.01, 0.4, 8.4], [0.99, 4.23, 6.62], [4.84, 6.37, 3.96], [9.06, 1.72, 9.5], [5.31, 5.64, 6.77], [6.85, 4.83, 3.21], [7.98, 0.42, 1.17], [1.3, 2.88, 8.59], [3.64, 8.87, 10.05], [9.91, 1.18, 2.7], [2.74, 8.9, 4.08], [1.55, 6.92, 7.03], [2.41, 6.38, 0.32], [0.92, 5.34, 4.47]], "Si": [[5.4, 1.47, 7.58], [8.5, 8.23, 5.23], [10.21, 3.76, 10.25], [9.12, 4.35, 5.39], [2.82, 4.81, 7.99], [2.62, 3.29, 4.67], [8.28, 5.94, 1.57]]}}, "density": {"method": "The volume that VASP's r²SCAN gave after the learned potential's quench.", "known_error": "Against 31 measured amorphous metals it was 3% high on average, and its root-mean-square error in a change was 9%.", "g_per_cm3": 7.15}}